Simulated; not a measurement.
{"formula": "C8H8Ag2N6O7S", "space_group": "Cc", "property": "orbital make-up of the electronic states", "method": {"name": "r²SCAN+rVV10, with Löwdin's projections of the states", "program": "our DFT code", "known_error": "In our tests on 61 crystals, our DFT code and VASP agreed within 0.05 eV on a centre and 1 point on a share nine times in ten, but another choice of orbitals often changes a share by 10 to 60% of itself, and typically moves a centre by 0.1 eV, or by 0.3 for an early metal's d and 0.7 for a metal's p."}, "notes": ["Our DFT code projects the states on free atoms' orbitals, made orthogonal by Löwdin's method, and our own script averages over energy, so counts and shares are approximate.", "A shell's centre is the mean energy of the middle 80% of its filled states, over all its element's atoms, and its marks are the means around their 10% and 90% points. Its count includes its share of the bonds, so a formally empty shell has one too.", "What a shell has below the lowest energy that is counted, as in the 2s bands of N, O and F, is left out, so its count can be short.", "Energies are from the valence-band top, and states are counted down to −12 eV. A shell may have gaps between its marks, so its centre is a mean and needn't be a level. Weight in a distant band can pull a mark far out, and the centre too.", "The shares of the highest filled and the lowest empty state are means over any states that are degenerate with them. Those within 0.3 eV can differ, since a flatter band nearby can outweigh that state.", "The rest of the states lies in shells that aren't named, such as most elements' outer s, or in no orbital, as between the atoms. Most metals' empty p shells aren't projected on, so their neighbours' counts and shares take in part of that weight.", "The remaining notes are on the crystal's structure and ground state.", "r²SCAN+rVV10 puts Cu's and Ag's filled d levels too high, so such a compound's gap is typically 0.6 to 1.1 eV too narrow, and can close."], "values": {"filled_shells": {"Ag 4d": {"electrons_per_atom": 9.8, "centre_eV": -1.65, "lower_mark_eV": -3.5, "upper_mark_eV": -0.3}, "C 2p": {"electrons_per_atom": 2.4, "centre_eV": -5.79, "lower_mark_eV": -9.1, "upper_mark_eV": -1.9}, "O 2p": {"electrons_per_atom": 4.6, "centre_eV": -3.85, "lower_mark_eV": -8.6, "upper_mark_eV": -1.0}, "N 2p": {"electrons_per_atom": 2.8, "centre_eV": -5.86, "lower_mark_eV": -9.0, "upper_mark_eV": -1.9}, "H 1s": {"electrons_per_atom": 0.6, "centre_eV": -6.7, "lower_mark_eV": -9.0, "upper_mark_eV": -4.1}, "S 3p": {"electrons_per_atom": 3.8, "centre_eV": -3.53, "lower_mark_eV": -7.3, "upper_mark_eV": -0.7}}, "shares_within_0.3_eV_of_the_valence_band_top_percent": {"Ag 4d": 48, "O 2p": 19, "N 2p": 13, "C 2p": 6, "S 3p": 5, "H 1s": 1, "the rest": 8}, "shares_within_0.3_eV_of_the_conduction_band_bottom_percent": {"N 2p": 53, "C 2p": 38, "Ag 4d": 3, "O 2p": 1, "S 3p": 1, "the rest": 5}, "shares_of_the_highest_filled_state_percent": {"Ag 4d": 47, "O 2p": 21, "N 2p": 13, "C 2p": 5, "S 3p": 5, "H 1s": 1, "the rest": 9}, "shares_of_the_lowest_empty_state_percent": {"N 2p": 54, "C 2p": 37, "Ag 4d": 3, "O 2p": 1, "the rest": 5}}, "structure": {"cell": {"a": 8.488, "b": 22.544, "c": 7.637, "beta": 105.38}, "sites": [["Ag", "4a", 0, 0.0062, 0], ["Ag", "4a", 0.0455, 0.3281, 0.6696], ["C", "4a", 0.1945, 0.1048, 0.6722], ["C", "4a", 0.2502, 0.3059, 0.3722], ["C", "4a", 0.3051, 0.137, 0.805], ["C", "4a", 0.3102, 0.2352, 0.5929], ["C", "4a", 0.3001, 0.0188, 0.817], ["C", "4a", 0.3412, 0.2759, 0.2746], ["C", "4a", 0.4011, 0.2042, 0.495], ["C", "4a", 0.4062, 0.0515, 0.952], ["O", "4a", 0.0527, 0.1731, 0.2805], ["O", "4a", 0.0926, 0.4322, 0.1321], ["O", "4a", 0.1433, 0.1129, 0.1071], ["O", "4a", 0.1807, 0.5012, 0.3341], ["O", "4a", 0.254, 0.3634, 0.92], ["O", "4a", 0.3529, 0.4419, 0.2573], ["O", "4a", 0.4492, 0.4155, 0.7259], ["N", "4a", 0.0498, 0.1245, 0.204], ["N", "4a", 0.1949, 0.0456, 0.6775], ["N", "4a", 0.2069, 0.4589, 0.2411], ["N", "4a", 0.2335, 0.2855, 0.5301], ["N", "4a", 0.4148, 0.2246, 0.3364], ["N", "4a", 0.4105, 0.1105, 0.9445], ["H", "4a", -0.011, 0.47, 0.5668], ["H", "4a", 0.1052, 0.1266, 0.5631], ["H", "4a", 0.1887, 0.3471, 0.3222], ["H", "4a", 0.212, 0.3934, 0.9873], ["H", "4a", 0.3255, 0.3842, 0.8582], ["H", "4a", 0.3006, 0.0293, 0.319], ["H", "4a", 0.3538, 0.2932, 0.1466], ["H", "4a", 0.463, 0.1629, 0.5442], ["S", "4a", 0.3005, 0.2152, 0.8129]], "relaxed_in": "r²SCAN+rVV10", "starting_structure": "a measured one from the Crystallography Open Database"}, "ground_state": {"method": "r²SCAN+rVV10", "program": "our DFT code", "energy_above_hull_meV_per_atom": 498, "magnetic_order": "none"}, "notes_on_the_results": {"notes": ["The remaining notes are on the crystal's structure and ground state.", "Its volume ends 5% smaller than in the measured structure from which it began. The calculation leaves out thermal and zero-point expansion."]}, "run_times": {"this_property": ["Our DFT code, r²SCAN+rVV10 single point with density of states (64 atoms, 4×4×4 k-mesh, 8×8×8 k-mesh for the density of states): 8.9 min on 16 vCPUs (AMD EPYC)."]}}